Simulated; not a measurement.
{"material": "amorphous B₀.₉Al₀.₁N₁ on GaN", "family": "amorphous insulators on GaN and silicon carbide", "design": {"channel": "GaN", "host": "B", "guest": "Al", "share": 0.1, "nitrogen": 1}, "what": "one periodic stack of amorphous B₀.₉Al₀.₁N₁ and GaN(0001), with two interfaces", "formula": "Al8Ga120B75H18N209", "method": "Quenched from the melt with the learned potential PET-MAD, and partly relaxed in r²SCAN with the channel's inner planes held. The barriers use this stack's line-up, HSE06 edges for the channel, and dielectric-dependent PBE0 edges for the vibrating glass. The channel is two mirrored halves, whose backs are capped with hydrogen and face each other across a gap.", "check_against_measurements": {"summary": "Barriers for holes were compared with 18 photoemission values from three groups, mostly of simple oxides on GaN. A change of insulator within one group's values was 0.63 eV off, against 1.03 eV for predicting no change, but among the metal oxides alone it was hardly better than predicting no change. Barriers for electrons failed the same check (1.6 eV off, no better than no change), and oxynitrides, the interface's own dipole and the other properties are unchecked.", "properties": {"barrier for holes": {"bar": "missed, with an error in a change of 0.63 eV, where 0.5 was allowed and predicting no change gives 1.03", "least_change_taken_as_resolved": "0.65 eV"}}, "failed": {"barrier for electrons": "an error in a change of 1.63 eV, against a bar of 0.50 and 1.60 for predicting no change"}}, "known_limit": "Against 12 measured cases on GaN and SiC, ten of this method's conduction edges were within about 0.8 eV, as often high as low. MgO's was about 3 eV too low, and that of an oxide of Al and Ti 1.5 eV too high. So a change in the barrier for electrons between insulators was no better than predicting none.", "caveats": ["By our own rule, a cell is partly crystallised if its cations' strongest Bragg peak is over half a perfect crystal's. Glassy ones have 0.15 to 0.4 of it, and some lie between.", "The hybrid's gaps of these glasses can miss those of real films by about 2 eV either way. Silica's is 9.9 eV against a measured 8.9 (Afanas'ev and Stesmans, 2000), and MgO's barriers on GaN are 2.3 eV for holes and 0.1 for electrons, against a measured 1.2 and 2.8 (Supardan and colleagues, 2019)."], "quench_ps": 13.8, "partly_crystallised": false, "strongest_bragg_peak_of_the_cations": 0.148, "barriers_ev": {"electrons": 2.541, "holes": -0.788}, "r2scan_gap_at_one_k_point_ev": 0.544, "largest_force_left_ev_angstrom": 0.061, "structure_from_learned_potential": {"lattice_angstrom": [[9.567, 5.524, 0.0], [-9.567, 5.524, 0.0], [0.0, 0.0, 48.228]], "sites_fractional": [["Ga", 0.9858, 0.5033, 0.5811], ["Ga", 0.1646, 0.8245, 0.5798], ["Ga", 0.992, 0.9939, 0.5751], ["Ga", 0.1518, 0.3324, 0.5784], ["Ga", 0.3278, 0.6619, 0.5801], ["Ga", 0.3164, 0.1525, 0.5823], ["Ga", 0.4837, 0.498, 0.5845], ["Ga", 0.6579, 0.8304, 0.5775], ["Ga", 0.4979, 0.9979, 0.5787], ["Ga", 0.6456, 0.3225, 0.5835], ["Ga", 0.8176, 0.6649, 0.5865], ["Ga", 0.8317, 0.1705, 0.5838], ["N", 0.1611, 0.6597, 0.5666], ["N", 0.3285, 0.9944, 0.5664], ["N", 0.1565, 0.1631, 0.5684], ["N", 0.3237, 0.4958, 0.5669], ["N", 0.4958, 0.8317, 0.5666], ["N", 0.4811, 0.329, 0.5702], ["N", 0.6525, 0.6614, 0.5693], ["N", 0.8262, 0.9979, 0.5691], ["N", 0.665, 0.165, 0.5686], ["N", 0.8109, 0.495, 0.5696], ["N", 0.9936, 0.8267, 0.57], ["N", 0.9874, 0.3351, 0.5675], ["Ga", 0.1661, 0.665, 0.527], ["Ga", 0.3329, 0.9995, 0.5268], ["Ga", 0.168, 0.1678, 0.5269], ["Ga", 0.3336, 0.5003, 0.5272], ["Ga", 0.4987, 0.8331, 0.5263], ["Ga", 0.4981, 0.3336, 0.5289], ["Ga", 0.665, 0.6641, 0.5281], ["Ga", 0.8315, 0.001, 0.5267], ["Ga", 0.6674, 0.1677, 0.528], ["Ga", 0.8295, 0.4989, 0.5289], ["Ga", 0.9989, 0.8299, 0.5276], ["Ga", 0.9979, 0.3343, 0.5275], ["N", 0.0, 0.5, 0.5147], ["N", 0.1667, 0.8333, 0.5147], ["N", 0.0, 0.0, 0.5147], ["N", 0.1667, 0.3333, 0.5147], ["N", 0.3333, 0.6667, 0.5147], ["N", 0.3333, 0.1667, 0.5147], ["N", 0.5, 0.5, 0.5147], ["N", 0.6667, 0.8333, 0.5147], ["N", 0.5, 0.0, 0.5147], ["N", 0.6667, 0.3333, 0.5147], ["N", 0.8333, 0.6667, 0.5147], ["N", 0.8333, 0.1667, 0.5147], ["Ga", 0.0, 0.5, 0.4741], ["Ga", 0.1667, 0.8333, 0.4741], ["Ga", 0.0, 0.0, 0.4741], ["Ga", 0.1667, 0.3333, 0.4741], ["Ga", 0.3333, 0.6667, 0.4741], ["Ga", 0.3333, 0.1667, 0.4741], ["Ga", 0.5, 0.5, 0.4741], ["Ga", 0.6667, 0.8333, 0.4741], ["Ga", 0.5, 0.0, 0.4741], ["Ga", 0.6667, 0.3333, 0.4741], ["Ga", 0.8333, 0.6667, 0.4741], ["Ga", 0.8333, 0.1667, 0.4741], ["N", 0.1667, 0.6667, 0.4608], ["N", 0.3333, 1.0, 0.4608], ["N", 0.1667, 0.1667, 0.4608], ["N", 0.3333, 0.5, 0.4608], ["N", 0.5, 0.8333, 0.4608], ["N", 0.5, 0.3333, 0.4608], ["N", 0.6667, 0.6667, 0.4608], ["N", 0.8333, 1.0, 0.4608], ["N", 0.6667, 0.1667, 0.4608], ["N", 0.8333, 0.5, 0.4608], ["N", 0.0, 0.8333, 0.4608], ["N", 1.0, 0.3333, 0.4608], ["Ga", 0.1667, 0.6667, 0.4202], ["Ga", 0.3333, 1.0, 0.4202], ["Ga", 0.1667, 0.1667, 0.4202], ["Ga", 0.3333, 0.5, 0.4202], ["Ga", 0.5, 0.8333, 0.4202], ["Ga", 0.5, 0.3333, 0.4202], ["Ga", 0.6667, 0.6667, 0.4202], ["Ga", 0.8333, 1.0, 0.4202], ["Ga", 0.6667, 0.1667, 0.4202], ["Ga", 0.8333, 0.5, 0.4202], ["Ga", 0.0, 0.8333, 0.4202], ["Ga", 1.0, 0.3333, 0.4202], ["N", 0.0, 0.5, 0.4069], ["N", 0.1667, 0.8333, 0.4069], ["N", 0.0, 0.0, 0.4069], ["N", 0.1667, 0.3333, 0.4069], ["N", 0.3333, 0.6667, 0.4069], ["N", 0.3333, 0.1667, 0.4069], ["N", 0.5, 0.5, 0.4069], ["N", 0.6667, 0.8333, 0.4069], ["N", 0.5, 0.0, 0.4069], ["N", 0.6667, 0.3333, 0.4069], ["N", 0.8333, 0.6667, 0.4069], ["N", 0.8333, 0.1667, 0.4069], ["Ga", 0.0, 0.5, 0.3664], ["Ga", 0.1667, 0.8333, 0.3664], ["Ga", 0.0, 0.0, 0.3664], ["Ga", 0.1667, 0.3333, 0.3664], ["Ga", 0.3333, 0.6667, 0.3664], ["Ga", 0.3333, 0.1667, 0.3664], ["Ga", 0.5, 0.5, 0.3664], ["Ga", 0.6667, 0.8333, 0.3664], ["Ga", 0.5, 0.0, 0.3664], ["Ga", 0.6667, 0.3333, 0.3664], ["Ga", 0.8333, 0.6667, 0.3664], ["Ga", 0.8333, 0.1667, 0.3664], ["N", 0.1667, 0.6667, 0.3531], ["N", 0.3333, 1.0, 0.3531], ["N", 0.1667, 0.1667, 0.3531], ["N", 0.3333, 0.5, 0.3531], ["N", 0.5, 0.8333, 0.3531], ["N", 0.5, 0.3333, 0.3531], ["N", 0.6667, 0.6667, 0.3531], ["N", 0.8333, 1.0, 0.3531], ["N", 0.6667, 0.1667, 0.3531], ["N", 0.8333, 0.5, 0.3531], ["N", 0.0, 0.8333, 0.3531], ["N", 1.0, 0.3333, 0.3531], ["H", 0.3333, 1.0, 0.3319], ["H", 0.1667, 0.1667, 0.3319], ["H", 0.3333, 0.5, 0.3319], ["H", 0.5, 0.8333, 0.3319], ["H", 0.6667, 0.6667, 0.3319], ["H", 0.6667, 0.1667, 0.3319], ["H", 0.8333, 0.5, 0.3319], ["H", 0.0, 0.8333, 0.3319], ["H", 1.0, 0.3333, 0.3319], ["Ga", 0.0073, 0.4967, 0.0002], ["Ga", 0.1723, 0.8326, 0.9972], ["Ga", 0.0112, 0.0021, 0.0026], ["Ga", 0.1686, 0.3226, 0.9965], ["Ga", 0.3409, 0.6654, 0.9979], ["Ga", 0.3486, 0.1671, 0.0054], ["Ga", 0.5311, 0.5056, 0.9956], ["Ga", 0.6836, 0.8423, 0.0037], ["Ga", 0.521, 0.0037, 0.0004], ["Ga", 0.6672, 0.3239, 0.9977], ["Ga", 0.8453, 0.6738, 0.0011], ["Ga", 0.8417, 0.1716, 0.0026], ["N", 0.1753, 0.6671, 0.0122], ["N", 0.3464, 0.9977, 0.0116], ["N", 0.1805, 0.1678, 0.013], ["N", 0.3459, 0.4957, 0.0073], ["N", 0.5059, 0.8299, 0.0126], ["N", 0.5094, 0.3381, 0.0137], ["N", 0.6763, 0.6704, 0.0137], ["N", 0.8489, 0.0098, 0.0161], ["N", 0.6746, 0.1692, 0.0154], ["N", 0.8378, 0.4977, 0.0105], ["N", 0.0096, 0.8355, 0.0153], ["N", 0.0141, 0.336, 0.0146], ["Ga", 0.1676, 0.667, 0.0531], ["Ga", 0.334, 0.9975, 0.0538], ["Ga", 0.1672, 0.1675, 0.0544], ["Ga", 0.335, 0.4988, 0.0519], ["Ga", 0.4997, 0.8324, 0.0539], ["Ga", 0.5027, 0.336, 0.0543], ["Ga", 0.6673, 0.6661, 0.0542], ["Ga", 0.8355, 0.0019, 0.0555], ["Ga", 0.6674, 0.1675, 0.0548], ["Ga", 0.8338, 0.4991, 0.053], ["Ga", 0.0011, 0.8333, 0.0547], ["Ga", 0.002, 0.3338, 0.0543], ["N", 0.0, 0.5, 0.0671], ["N", 0.1667, 0.8333, 0.0671], ["N", 0.0, 0.0, 0.0671], ["N", 0.1667, 0.3333, 0.0671], ["N", 0.3333, 0.6667, 0.0671], ["N", 0.3333, 0.1667, 0.0671], ["N", 0.5, 0.5, 0.0671], ["N", 0.6667, 0.8333, 0.0671], ["N", 0.5, 0.0, 0.0671], ["N", 0.6667, 0.3333, 0.0671], ["N", 0.8333, 0.6667, 0.0671], ["N", 0.8333, 0.1667, 0.0671], ["Ga", 0.0, 0.5, 0.1077], ["Ga", 0.1667, 0.8333, 0.1077], ["Ga", 0.0, 0.0, 0.1077], ["Ga", 0.1667, 0.3333, 0.1077], ["Ga", 0.3333, 0.6667, 0.1077], ["Ga", 0.3333, 0.1667, 0.1077], ["Ga", 0.5, 0.5, 0.1077], ["Ga", 0.6667, 0.8333, 0.1077], ["Ga", 0.5, 0.0, 0.1077], ["Ga", 0.6667, 0.3333, 0.1077], ["Ga", 0.8333, 0.6667, 0.1077], ["Ga", 0.8333, 0.1667, 0.1077], ["N", 0.1667, 0.6667, 0.121], ["N", 0.3333, 1.0, 0.121], ["N", 0.1667, 0.1667, 0.121], ["N", 0.3333, 0.5, 0.121], ["N", 0.5, 0.8333, 0.121], ["N", 0.5, 0.3333, 0.121], ["N", 0.6667, 0.6667, 0.121], ["N", 0.8333, 1.0, 0.121], ["N", 0.6667, 0.1667, 0.121], ["N", 0.8333, 0.5, 0.121], ["N", 0.0, 0.8333, 0.121], ["N", 1.0, 0.3333, 0.121], ["Ga", 0.1667, 0.6667, 0.1616], ["Ga", 0.3333, 1.0, 0.1616], ["Ga", 0.1667, 0.1667, 0.1616], ["Ga", 0.3333, 0.5, 0.1616], ["Ga", 0.5, 0.8333, 0.1616], ["Ga", 0.5, 0.3333, 0.1616], ["Ga", 0.6667, 0.6667, 0.1616], ["Ga", 0.8333, 1.0, 0.1616], ["Ga", 0.6667, 0.1667, 0.1616], ["Ga", 0.8333, 0.5, 0.1616], ["Ga", 0.0, 0.8333, 0.1616], ["Ga", 1.0, 0.3333, 0.1616], ["N", 0.0, 0.5, 0.1748], ["N", 0.1667, 0.8333, 0.1748], ["N", 0.0, 0.0, 0.1748], ["N", 0.1667, 0.3333, 0.1748], ["N", 0.3333, 0.6667, 0.1748], ["N", 0.3333, 0.1667, 0.1748], ["N", 0.5, 0.5, 0.1748], ["N", 0.6667, 0.8333, 0.1748], ["N", 0.5, 0.0, 0.1748], ["N", 0.6667, 0.3333, 0.1748], ["N", 0.8333, 0.6667, 0.1748], ["N", 0.8333, 0.1667, 0.1748], ["Ga", 0.0, 0.5, 0.2154], ["Ga", 0.1667, 0.8333, 0.2154], ["Ga", 0.0, 0.0, 0.2154], ["Ga", 0.1667, 0.3333, 0.2154], ["Ga", 0.3333, 0.6667, 0.2154], ["Ga", 0.3333, 0.1667, 0.2154], ["Ga", 0.5, 0.5, 0.2154], ["Ga", 0.6667, 0.8333, 0.2154], ["Ga", 0.5, 0.0, 0.2154], ["Ga", 0.6667, 0.3333, 0.2154], ["Ga", 0.8333, 0.6667, 0.2154], ["Ga", 0.8333, 0.1667, 0.2154], ["N", 0.1667, 0.6667, 0.2287], ["N", 0.3333, 1.0, 0.2287], ["N", 0.1667, 0.1667, 0.2287], ["N", 0.3333, 0.5, 0.2287], ["N", 0.5, 0.8333, 0.2287], ["N", 0.5, 0.3333, 0.2287], ["N", 0.6667, 0.6667, 0.2287], ["N", 0.8333, 1.0, 0.2287], ["N", 0.6667, 0.1667, 0.2287], ["N", 0.8333, 0.5, 0.2287], ["N", 0.0, 0.8333, 0.2287], ["N", 1.0, 0.3333, 0.2287], ["H", 0.3333, 1.0, 0.2498], ["H", 0.1667, 0.1667, 0.2498], ["H", 0.3333, 0.5, 0.2498], ["H", 0.5, 0.8333, 0.2498], ["H", 0.6667, 0.6667, 0.2498], ["H", 0.6667, 0.1667, 0.2498], ["H", 0.8333, 0.5, 0.2498], ["H", 0.0, 0.8333, 0.2498], ["H", 1.0, 0.3333, 0.2498], ["B", 0.6912, 0.7392, 0.8043], ["B", 0.3496, 0.8262, 0.6216], ["N", 0.7841, 0.6711, 0.6238], ["N", 0.5932, 0.8743, 0.7021], ["B", 0.1699, 0.5581, 0.9544], ["B", 0.4766, 0.3849, 0.7574], ["B", 0.9898, 0.7207, 0.7349], ["N", 0.1452, 0.346, 0.6182], ["N", 0.8042, 0.3061, 0.7951], ["N", 0.1393, 0.6206, 0.6593], ["N", 0.3364, 0.0787, 0.841], ["B", 0.3576, 0.1305, 0.7521], ["B", 0.8112, 0.0765, 0.6423], ["B", 0.7048, 0.3885, 0.8425], ["B", 0.3487, 0.6318, 0.693], ["N", 0.4648, 0.0955, 0.9236], ["N", 0.3273, 0.7572, 0.7029], ["N", 0.5897, 0.1281, 0.6615], ["B", 0.9794, 0.2272, 0.6789], ["N", 0.8178, 0.5808, 0.9202], ["B", 0.1363, 0.6871, 0.8679], ["N", 0.5451, 0.7843, 0.9352], ["N", 0.0438, 0.4574, 0.9611], ["N", 0.6135, 0.8162, 0.8098], ["B", 0.4684, 0.8847, 0.701], ["N", 0.2977, 0.0755, 0.6197], ["N", 0.2655, 0.9976, 0.7411], ["N", 0.0881, 0.1368, 0.7482], ["B", 0.439, 0.1056, 0.621], ["N", 0.6354, 0.6421, 0.8277], ["N", 0.0398, 0.2434, 0.7063], ["B", 0.9521, 0.8405, 0.8547], ["B", 0.397, 1.0, 0.7324], ["B", 0.0335, 0.1122, 0.9449], ["N", 0.6285, 0.0568, 0.7989], ["N", 0.1335, 0.8312, 0.9602], ["B", 0.9916, 0.3061, 0.9582], ["B", 0.9254, 0.6489, 0.6919], ["B", 0.9007, 0.4434, 0.8071], ["N", 0.5028, 0.1474, 0.749], ["B", 0.3366, 0.7267, 0.734], ["N", 0.3465, 0.2523, 0.7572], ["N", 0.9136, 0.9762, 0.7109], ["B", 0.5323, 0.1146, 0.9491], ["B", 0.2177, 0.0294, 0.6772], ["N", 0.6175, 0.2408, 0.833], ["B", 0.0629, 0.0824, 0.7762], ["N", 0.439, 0.6631, 0.6665], ["B", 0.5624, 0.1359, 0.6908], ["B", 0.8455, 0.8709, 0.9605], ["N", 0.921, 0.8795, 0.8808], ["Al", 0.3034, 0.9104, 0.8287], ["B", 0.9403, 0.6209, 0.9065], ["N", 0.9854, 0.0794, 0.9154], ["N", 0.394, 0.6607, 0.9025], ["N", 0.4978, 0.1576, 0.8799], ["B", 0.2286, 0.9365, 0.6335], ["B", 0.0729, 0.588, 0.7646], ["N", 0.5416, 0.3535, 0.9173], ["N", 0.7385, 0.9003, 0.9656], ["B", 0.4789, 0.0431, 0.8973], ["Al", 0.6602, 0.6007, 0.7526], ["B", 0.0068, 0.12, 0.7219], ["B", 0.5465, 0.71, 0.9096], ["N", 0.6944, 0.7412, 0.7266], ["N", 0.0836, 0.2471, 0.9584], ["N", 0.6384, 0.5031, 0.9602], ["B", 0.3824, 0.7606, 0.846], ["N", 0.0363, 0.5472, 0.7943], ["B", 0.8379, 0.8416, 0.7259], ["Al", 0.8402, 0.5477, 0.6389], ["N", 0.9825, 0.5482, 0.6178], ["B", 0.2808, 0.4189, 0.6245], ["N", 0.7477, 0.0932, 0.9193], ["N", 0.4603, 0.9776, 0.6212], ["B", 0.5923, 0.285, 0.7329], ["N", 0.132, 0.1502, 0.8031], ["N", 0.4599, 0.8879, 0.8322], ["B", 0.7683, 0.6057, 0.9468], ["B", 0.5766, 0.7579, 0.7186], ["B", 0.8846, 0.473, 0.7302], ["N", 0.8468, 0.5058, 0.7035], ["N", 0.3729, 0.711, 0.6189], ["N", 0.5722, 0.2477, 0.9628], ["B", 0.1658, 0.3799, 0.7113], ["Al", 0.62, 0.8197, 0.6658], ["B", 0.5772, 0.3634, 0.9465], ["N", 0.2177, 0.6579, 0.7554], ["B", 0.0122, 0.2978, 0.6326], ["N", 0.0509, 0.7627, 0.7079], ["N", 0.1971, 0.1035, 0.6948], ["B", 0.7125, 0.5991, 0.8449], ["B", 0.6328, 0.2586, 0.6457], ["N", 0.2347, 0.799, 0.7976], ["N", 0.6663, 0.9633, 0.639], ["B", 0.8663, 0.9629, 0.681], ["B", 0.3175, 0.5043, 0.8394], ["N", 0.4097, 0.8737, 0.7521], ["N", 0.0196, 0.3463, 0.6609], ["N", 0.9385, 0.8147, 0.7441], ["N", 0.3042, 0.6554, 0.9552], ["B", 0.7711, 0.8271, 0.8886], ["N", 0.9988, 0.9798, 0.9609], ["B", 0.7322, 0.391, 0.6879], ["B", 0.3931, 0.7815, 0.8898], ["Al", 0.1091, 0.9627, 0.7208], ["B", 0.5769, 0.0195, 0.6418], ["B", 0.1012, 0.6461, 0.6325], ["Al", 0.1865, 0.7671, 0.6834], ["N", 0.2034, 0.8014, 0.6195], ["N", 0.5039, 0.926, 0.8936], ["N", 0.5697, 0.2395, 0.6187], ["N", 0.9831, 0.9451, 0.7877], ["N", 0.8825, 0.1834, 0.6217], ["N", 0.7629, 0.7183, 0.782], ["B", 0.6756, 0.1968, 0.8106], ["B", 0.5721, 0.9217, 0.8133], ["N", 0.5894, 0.0191, 0.9604], ["N", 0.7939, 0.835, 0.6654], ["N", 0.4749, 0.514, 0.7611], ["N", 0.0456, 0.6475, 0.8906], ["B", 0.2037, 0.0455, 0.8568], ["N", 0.6567, 0.4657, 0.8594], ["B", 0.2308, 0.2641, 0.7468], ["N", 0.6095, 0.408, 0.747], ["N", 0.462, 0.0096, 0.7047], ["B", 0.6482, 0.9764, 0.901], ["N", 0.2531, 0.3919, 0.7347], ["B", 0.0222, 0.8481, 0.9576], ["N", 0.4177, 0.5088, 0.6234], ["N", 0.221, 0.925, 0.6623], ["B", 0.1243, 0.6736, 0.8102], ["B", 0.0587, 0.9987, 0.8136], ["N", 0.8867, 0.0897, 0.6681], ["B", 0.4094, 0.6315, 0.6377], ["Al", 0.5593, 0.033, 0.7651], ["B", 0.1185, 0.489, 0.6703], ["N", 0.6264, 0.2717, 0.7043], ["N", 0.8524, 0.3375, 0.741], ["B", 0.0364, 0.0157, 0.8929], ["N", 0.7246, 0.3882, 0.6585], ["N", 0.4058, 0.643, 0.8403], ["B", 0.8277, 0.3125, 0.7671], ["N", 0.0867, 0.6824, 0.8391], ["N", 0.8656, 0.6963, 0.8448], ["N", 0.173, 0.0776, 0.8826], ["B", 0.4934, 0.2187, 0.9066], ["N", 0.2081, 0.4963, 0.693], ["N", 0.8603, 0.7438, 0.9609], ["B", 0.7371, 0.1222, 0.948], ["N", 0.9041, 0.6828, 0.6656], ["N", 0.2379, 0.3727, 0.8349], ["N", 0.8452, 0.2186, 0.9643], ["B", 0.4813, 0.1602, 0.8503], ["N", 0.8491, 0.4729, 0.8316], ["B", 0.3989, 0.699, 0.9325], ["B", 0.8301, 0.7412, 0.6512], ["B", 0.1885, 0.2641, 0.8186], ["B", 0.5429, 0.6948, 0.828], ["B", 0.8935, 0.8197, 0.773], ["B", 0.8511, 0.0562, 0.9082], ["B", 0.2876, 0.7855, 0.7713], ["Al", 0.6554, 0.514, 0.8965], ["N", 0.9655, 0.5926, 0.7478], ["B", 0.6212, 0.8977, 0.9534], ["N", 0.7509, 0.946, 0.8894], ["N", 0.4251, 0.6498, 0.7255], ["N", 0.6529, 0.6902, 0.8963], ["N", 0.0762, 0.9449, 0.8386], ["B", 0.384, 0.519, 0.7413], ["N", 0.2883, 0.7555, 0.8681], ["B", 0.9329, 0.6188, 0.8397]]}, "structure_after_r2scan": {"lattice_angstrom": [[9.567, 5.524, 0.0], [-9.567, 5.524, 0.0], [0.0, 0.0, 48.228]], "sites_fractional": [["Ga", 0.9855, 0.5031, 0.5818], ["Ga", 0.1643, 0.8238, 0.5806], ["Ga", 0.9924, 0.9944, 0.5763], ["Ga", 0.153, 0.3336, 0.5794], ["Ga", 0.327, 0.6613, 0.5807], ["Ga", 0.3172, 0.1523, 0.5831], ["Ga", 0.4852, 0.499, 0.5856], ["Ga", 0.6581, 0.8314, 0.5808], ["Ga", 0.4972, 0.9968, 0.5799], ["Ga", 0.6455, 0.3215, 0.5842], ["Ga", 0.8176, 0.6643, 0.5869], ["Ga", 0.8325, 0.1699, 0.5845], ["N", 0.161, 0.6599, 0.5667], ["N", 0.3285, 0.994, 0.5668], ["N", 0.1574, 0.1637, 0.5688], ["N", 0.3244, 0.4962, 0.5674], ["N", 0.4962, 0.8318, 0.5673], ["N", 0.4812, 0.3285, 0.5705], ["N", 0.6523, 0.6627, 0.5697], ["N", 0.8262, 0.9971, 0.5693], ["N", 0.6645, 0.1634, 0.569], ["N", 0.8102, 0.4938, 0.5696], ["N", 0.9944, 0.8271, 0.57], ["N", 0.9883, 0.335, 0.5677], ["Ga", 0.1661, 0.6651, 0.5274], ["Ga", 0.3331, 0.9994, 0.5273], ["Ga", 0.1678, 0.1678, 0.5275], ["Ga", 0.3337, 0.5003, 0.5277], ["Ga", 0.4995, 0.8334, 0.5272], ["Ga", 0.4979, 0.3338, 0.5295], ["Ga", 0.6644, 0.6649, 0.5289], ["Ga", 0.8308, 0.0003, 0.5276], ["Ga", 0.6672, 0.1674, 0.5285], ["Ga", 0.8289, 0.4987, 0.5293], ["Ga", 0.999, 0.83, 0.5281], ["Ga", 0.998, 0.3344, 0.5279], ["N", 0.0, 0.5, 0.5147], ["N", 0.1667, 0.8333, 0.5147], ["N", 0.0, 0.0, 0.5147], ["N", 0.1667, 0.3333, 0.5147], ["N", 0.3333, 0.6667, 0.5147], ["N", 0.3333, 0.1667, 0.5147], ["N", 0.5, 0.5, 0.5147], ["N", 0.6667, 0.8333, 0.5147], ["N", 0.5, 0.0, 0.5147], ["N", 0.6667, 0.3333, 0.5147], ["N", 0.8333, 0.6667, 0.5147], ["N", 0.8333, 0.1667, 0.5147], ["Ga", 0.0, 0.5, 0.4741], ["Ga", 0.1667, 0.8333, 0.4741], ["Ga", 0.0, 0.0, 0.4741], ["Ga", 0.1667, 0.3333, 0.4741], ["Ga", 0.3333, 0.6667, 0.4741], ["Ga", 0.3333, 0.1667, 0.4741], ["Ga", 0.5, 0.5, 0.4741], ["Ga", 0.6667, 0.8333, 0.4741], ["Ga", 0.5, 0.0, 0.4741], ["Ga", 0.6667, 0.3333, 0.4741], ["Ga", 0.8333, 0.6667, 0.4741], ["Ga", 0.8333, 0.1667, 0.4741], ["N", 0.1667, 0.6667, 0.4608], ["N", 0.3333, 1.0, 0.4608], ["N", 0.1667, 0.1667, 0.4608], ["N", 0.3333, 0.5, 0.4608], ["N", 0.5, 0.8333, 0.4608], ["N", 0.5, 0.3333, 0.4608], ["N", 0.6667, 0.6667, 0.4608], ["N", 0.8333, 1.0, 0.4608], ["N", 0.6667, 0.1667, 0.4608], ["N", 0.8333, 0.5, 0.4608], ["N", 0.0, 0.8333, 0.4608], ["N", 1.0, 0.3333, 0.4608], ["Ga", 0.1667, 0.6667, 0.4202], ["Ga", 0.3333, 1.0, 0.4202], ["Ga", 0.1667, 0.1667, 0.4202], ["Ga", 0.3333, 0.5, 0.4202], ["Ga", 0.5, 0.8333, 0.4202], ["Ga", 0.5, 0.3333, 0.4202], ["Ga", 0.6667, 0.6667, 0.4202], ["Ga", 0.8333, 1.0, 0.4202], ["Ga", 0.6667, 0.1667, 0.4202], ["Ga", 0.8333, 0.5, 0.4202], ["Ga", 0.0, 0.8333, 0.4202], ["Ga", 1.0, 0.3333, 0.4202], ["N", 0.0, 0.5, 0.4069], ["N", 0.1667, 0.8333, 0.4069], ["N", 0.0, 0.0, 0.4069], ["N", 0.1667, 0.3333, 0.4069], ["N", 0.3333, 0.6667, 0.4069], ["N", 0.3333, 0.1667, 0.4069], ["N", 0.5, 0.5, 0.4069], ["N", 0.6667, 0.8333, 0.4069], ["N", 0.5, 0.0, 0.4069], ["N", 0.6667, 0.3333, 0.4069], ["N", 0.8333, 0.6667, 0.4069], ["N", 0.8333, 0.1667, 0.4069], ["Ga", 0.0, 0.5, 0.3664], ["Ga", 0.1667, 0.8333, 0.3664], ["Ga", 0.0, 0.0, 0.3664], ["Ga", 0.1667, 0.3333, 0.3664], ["Ga", 0.3333, 0.6667, 0.3664], ["Ga", 0.3333, 0.1667, 0.3664], ["Ga", 0.5, 0.5, 0.3664], ["Ga", 0.6667, 0.8333, 0.3664], ["Ga", 0.5, 0.0, 0.3664], ["Ga", 0.6667, 0.3333, 0.3664], ["Ga", 0.8333, 0.6667, 0.3664], ["Ga", 0.8333, 0.1667, 0.3664], ["N", 0.1667, 0.6667, 0.3531], ["N", 0.3333, 1.0, 0.3531], ["N", 0.1667, 0.1667, 0.3531], ["N", 0.3333, 0.5, 0.3531], ["N", 0.5, 0.8333, 0.3531], ["N", 0.5, 0.3333, 0.3531], ["N", 0.6667, 0.6667, 0.3531], ["N", 0.8333, 1.0, 0.3531], ["N", 0.6667, 0.1667, 0.3531], ["N", 0.8333, 0.5, 0.3531], ["N", 0.0, 0.8333, 0.3531], ["N", 1.0, 0.3333, 0.3531], ["H", 0.3333, 1.0, 0.3319], ["H", 0.1667, 0.1667, 0.3319], ["H", 0.3333, 0.5, 0.3319], ["H", 0.5, 0.8333, 0.3319], ["H", 0.6667, 0.6667, 0.3319], ["H", 0.6667, 0.1667, 0.3319], ["H", 0.8333, 0.5, 0.3319], ["H", 0.0, 0.8333, 0.3319], ["H", 1.0, 0.3333, 0.3319], ["Ga", 0.0066, 0.5006, 0.0002], ["Ga", 0.1709, 0.8355, 0.9974], ["Ga", 0.0134, 0.0061, 0.002], ["Ga", 0.1666, 0.3242, 0.9963], ["Ga", 0.3386, 0.668, 0.9977], ["Ga", 0.3599, 0.1748, 0.001], ["Ga", 0.5293, 0.5092, 0.9963], ["Ga", 0.6835, 0.8466, 0.0032], ["Ga", 0.5192, 0.0059, 0.0006], ["Ga", 0.6647, 0.3276, 0.9983], ["Ga", 0.8447, 0.6779, 0.0005], ["Ga", 0.8409, 0.1746, 0.0023], ["N", 0.1744, 0.6695, 0.0126], ["N", 0.3462, 0.001, 0.0117], ["N", 0.1856, 0.171, 0.0118], ["N", 0.344, 0.4988, 0.0077], ["N", 0.5058, 0.8321, 0.0126], ["N", 0.5109, 0.3446, 0.015], ["N", 0.6772, 0.6758, 0.0138], ["N", 0.8505, 0.0134, 0.0159], ["N", 0.6743, 0.1721, 0.0155], ["N", 0.837, 0.5014, 0.0106], ["N", 0.0087, 0.8385, 0.0154], ["N", 0.0129, 0.3389, 0.0147], ["Ga", 0.1676, 0.6674, 0.0531], ["Ga", 0.3341, 0.9993, 0.0531], ["Ga", 0.1693, 0.1682, 0.0533], ["Ga", 0.3349, 0.4991, 0.0515], ["Ga", 0.4995, 0.8326, 0.0537], ["Ga", 0.5014, 0.3354, 0.0544], ["Ga", 0.6672, 0.6666, 0.0539], ["Ga", 0.8359, 0.0024, 0.0552], ["Ga", 0.6674, 0.1678, 0.0547], ["Ga", 0.8334, 0.4995, 0.0527], ["Ga", 0.0009, 0.8337, 0.0545], ["Ga", 0.002, 0.3342, 0.0541], ["N", 0.0, 0.5, 0.0671], ["N", 0.1667, 0.8333, 0.0671], ["N", 0.0, 0.0, 0.0671], ["N", 0.1667, 0.3333, 0.0671], ["N", 0.3333, 0.6667, 0.0671], ["N", 0.3333, 0.1667, 0.0671], ["N", 0.5, 0.5, 0.0671], ["N", 0.6667, 0.8333, 0.0671], ["N", 0.5, 0.0, 0.0671], ["N", 0.6667, 0.3333, 0.0671], ["N", 0.8333, 0.6667, 0.0671], ["N", 0.8333, 0.1667, 0.0671], ["Ga", 0.0, 0.5, 0.1077], ["Ga", 0.1667, 0.8333, 0.1077], ["Ga", 0.0, 0.0, 0.1077], ["Ga", 0.1667, 0.3333, 0.1077], ["Ga", 0.3333, 0.6667, 0.1077], ["Ga", 0.3333, 0.1667, 0.1077], ["Ga", 0.5, 0.5, 0.1077], ["Ga", 0.6667, 0.8333, 0.1077], ["Ga", 0.5, 0.0, 0.1077], ["Ga", 0.6667, 0.3333, 0.1077], ["Ga", 0.8333, 0.6667, 0.1077], ["Ga", 0.8333, 0.1667, 0.1077], ["N", 0.1667, 0.6667, 0.121], ["N", 0.3333, 1.0, 0.121], ["N", 0.1667, 0.1667, 0.121], ["N", 0.3333, 0.5, 0.121], ["N", 0.5, 0.8333, 0.121], ["N", 0.5, 0.3333, 0.121], ["N", 0.6667, 0.6667, 0.121], ["N", 0.8333, 1.0, 0.121], ["N", 0.6667, 0.1667, 0.121], ["N", 0.8333, 0.5, 0.121], ["N", 0.0, 0.8333, 0.121], ["N", 1.0, 0.3333, 0.121], ["Ga", 0.1667, 0.6667, 0.1616], ["Ga", 0.3333, 1.0, 0.1616], ["Ga", 0.1667, 0.1667, 0.1616], ["Ga", 0.3333, 0.5, 0.1616], ["Ga", 0.5, 0.8333, 0.1616], ["Ga", 0.5, 0.3333, 0.1616], ["Ga", 0.6667, 0.6667, 0.1616], ["Ga", 0.8333, 1.0, 0.1616], ["Ga", 0.6667, 0.1667, 0.1616], ["Ga", 0.8333, 0.5, 0.1616], ["Ga", 0.0, 0.8333, 0.1616], ["Ga", 1.0, 0.3333, 0.1616], ["N", 0.0, 0.5, 0.1748], ["N", 0.1667, 0.8333, 0.1748], ["N", 0.0, 0.0, 0.1748], ["N", 0.1667, 0.3333, 0.1748], ["N", 0.3333, 0.6667, 0.1748], ["N", 0.3333, 0.1667, 0.1748], ["N", 0.5, 0.5, 0.1748], ["N", 0.6667, 0.8333, 0.1748], ["N", 0.5, 0.0, 0.1748], ["N", 0.6667, 0.3333, 0.1748], ["N", 0.8333, 0.6667, 0.1748], ["N", 0.8333, 0.1667, 0.1748], ["Ga", 0.0, 0.5, 0.2154], ["Ga", 0.1667, 0.8333, 0.2154], ["Ga", 0.0, 0.0, 0.2154], ["Ga", 0.1667, 0.3333, 0.2154], ["Ga", 0.3333, 0.6667, 0.2154], ["Ga", 0.3333, 0.1667, 0.2154], ["Ga", 0.5, 0.5, 0.2154], ["Ga", 0.6667, 0.8333, 0.2154], ["Ga", 0.5, 0.0, 0.2154], ["Ga", 0.6667, 0.3333, 0.2154], ["Ga", 0.8333, 0.6667, 0.2154], ["Ga", 0.8333, 0.1667, 0.2154], ["N", 0.1667, 0.6667, 0.2287], ["N", 0.3333, 1.0, 0.2287], ["N", 0.1667, 0.1667, 0.2287], ["N", 0.3333, 0.5, 0.2287], ["N", 0.5, 0.8333, 0.2287], ["N", 0.5, 0.3333, 0.2287], ["N", 0.6667, 0.6667, 0.2287], ["N", 0.8333, 1.0, 0.2287], ["N", 0.6667, 0.1667, 0.2287], ["N", 0.8333, 0.5, 0.2287], ["N", 0.0, 0.8333, 0.2287], ["N", 1.0, 0.3333, 0.2287], ["H", 0.3333, 1.0, 0.2498], ["H", 0.1667, 0.1667, 0.2498], ["H", 0.3333, 0.5, 0.2498], ["H", 0.5, 0.8333, 0.2498], ["H", 0.6667, 0.6667, 0.2498], ["H", 0.6667, 0.1667, 0.2498], ["H", 0.8333, 0.5, 0.2498], ["H", 0.0, 0.8333, 0.2498], ["H", 1.0, 0.3333, 0.2498], ["B", 0.6866, 0.7398, 0.8049], ["B", 0.346, 0.8254, 0.6222], ["N", 0.7778, 0.6685, 0.6238], ["N", 0.5889, 0.8711, 0.7024], ["B", 0.1617, 0.5693, 0.9544], ["B", 0.4709, 0.3836, 0.7582], ["B", 0.9865, 0.7229, 0.7354], ["N", 0.1458, 0.346, 0.6191], ["N", 0.797, 0.3103, 0.7964], ["N", 0.135, 0.6201, 0.6601], ["N", 0.3289, 0.0827, 0.8422], ["B", 0.3531, 0.1302, 0.7529], ["B", 0.8113, 0.0739, 0.6426], ["B", 0.6946, 0.391, 0.8433], ["B", 0.3415, 0.6311, 0.695], ["N", 0.451, 0.0969, 0.9248], ["N", 0.3224, 0.7583, 0.7042], ["N", 0.5918, 0.1258, 0.6624], ["B", 0.9759, 0.2255, 0.6796], ["N", 0.8081, 0.5805, 0.9208], ["B", 0.1298, 0.6951, 0.8683], ["N", 0.5377, 0.7844, 0.937], ["N", 0.0374, 0.4645, 0.9611], ["N", 0.6125, 0.8209, 0.8107], ["B", 0.4646, 0.8833, 0.7025], ["N", 0.2981, 0.0765, 0.6204], ["N", 0.2625, 0.996, 0.7422], ["N", 0.0838, 0.1342, 0.7488], ["B", 0.4388, 0.1056, 0.6222], ["N", 0.6273, 0.6422, 0.8283], ["N", 0.0346, 0.2414, 0.707], ["B", 0.9431, 0.8424, 0.8565], ["B", 0.3951, 0.0019, 0.7336], ["B", 0.0283, 0.1187, 0.9449], ["N", 0.6287, 0.0625, 0.8], ["N", 0.1221, 0.8253, 0.9612], ["B", 0.9851, 0.3131, 0.9583], ["B", 0.9212, 0.6491, 0.6924], ["B", 0.8919, 0.4488, 0.8079], ["N", 0.4991, 0.1481, 0.7499], ["B", 0.332, 0.7274, 0.7357], ["N", 0.3411, 0.2507, 0.7581], ["N", 0.9072, 0.9742, 0.7115], ["B", 0.5141, 0.1125, 0.9502], ["B", 0.2172, 0.0314, 0.6778], ["N", 0.6091, 0.2425, 0.8343], ["B", 0.0615, 0.0801, 0.7768], ["N", 0.4328, 0.6629, 0.6671], ["B", 0.5635, 0.1361, 0.692], ["B", 0.8436, 0.879, 0.96], ["N", 0.9114, 0.8826, 0.8825], ["Al", 0.3129, 0.9211, 0.8298], ["B", 0.9337, 0.6263, 0.9071], ["N", 0.9769, 0.086, 0.9162], ["N", 0.3843, 0.6691, 0.9037], ["N", 0.4903, 0.1642, 0.8813], ["B", 0.2274, 0.9362, 0.6342], ["B", 0.068, 0.5903, 0.7661], ["N", 0.5281, 0.356, 0.9191], ["N", 0.7395, 0.9131, 0.9656], ["B", 0.47, 0.0487, 0.8982], ["Al", 0.655, 0.5987, 0.7535], ["B", 0.0016, 0.1176, 0.7226], ["B", 0.5364, 0.7124, 0.9103], ["N", 0.6901, 0.7386, 0.7273], ["N", 0.0751, 0.2515, 0.9591], ["N", 0.6322, 0.5042, 0.9614], ["B", 0.3825, 0.7696, 0.8468], ["N", 0.0279, 0.5523, 0.7955], ["B", 0.8337, 0.8404, 0.7265], ["Al", 0.8341, 0.5439, 0.6395], ["N", 0.9789, 0.5492, 0.6182], ["B", 0.2817, 0.4179, 0.6255], ["N", 0.7387, 0.1001, 0.9202], ["N", 0.4583, 0.9762, 0.6223], ["B", 0.5903, 0.2855, 0.7341], ["N", 0.13, 0.1498, 0.8038], ["N", 0.4686, 0.8996, 0.8347], ["B", 0.7606, 0.6079, 0.9469], ["B", 0.5727, 0.7556, 0.7192], ["B", 0.8821, 0.477, 0.7312], ["N", 0.8429, 0.5078, 0.7043], ["N", 0.3691, 0.7099, 0.6192], ["N", 0.5387, 0.2403, 0.9659], ["B", 0.1598, 0.3782, 0.7124], ["Al", 0.6156, 0.817, 0.6668], ["B", 0.5598, 0.3641, 0.948], ["N", 0.2138, 0.6585, 0.7575], ["B", 0.0124, 0.2957, 0.6335], ["N", 0.0443, 0.765, 0.7081], ["N", 0.1932, 0.1013, 0.6958], ["B", 0.7039, 0.602, 0.8463], ["B", 0.6328, 0.2564, 0.6468], ["N", 0.2364, 0.7987, 0.8004], ["N", 0.6657, 0.961, 0.6383], ["B", 0.8629, 0.9613, 0.6818], ["B", 0.3184, 0.5105, 0.8396], ["N", 0.4084, 0.8719, 0.7541], ["N", 0.0175, 0.3449, 0.6614], ["N", 0.9351, 0.8164, 0.7449], ["N", 0.2975, 0.6639, 0.9564], ["B", 0.7622, 0.83, 0.8899], ["N", 0.9979, 0.9846, 0.9607], ["B", 0.7297, 0.3911, 0.6891], ["B", 0.3849, 0.79, 0.8903], ["Al", 0.1067, 0.9634, 0.7221], ["B", 0.5779, 0.0191, 0.6422], ["B", 0.0968, 0.6441, 0.6335], ["Al", 0.1822, 0.7673, 0.6845], ["N", 0.2006, 0.802, 0.6199], ["N", 0.4955, 0.9322, 0.8952], ["N", 0.5704, 0.2379, 0.6194], ["N", 0.9795, 0.9439, 0.7887], ["N", 0.8838, 0.181, 0.6221], ["N", 0.7579, 0.7184, 0.7827], ["B", 0.6701, 0.2015, 0.8117], ["B", 0.5753, 0.9289, 0.8147], ["N", 0.5814, 0.0247, 0.9612], ["N", 0.7889, 0.8318, 0.6661], ["N", 0.4693, 0.5125, 0.7619], ["N", 0.0426, 0.6566, 0.8921], ["B", 0.1943, 0.0461, 0.8585], ["N", 0.6456, 0.4673, 0.8605], ["B", 0.2255, 0.2619, 0.7475], ["N", 0.605, 0.4073, 0.7481], ["N", 0.4644, 0.0108, 0.7063], ["B", 0.6395, 0.983, 0.9019], ["N", 0.248, 0.3896, 0.7354], ["B", 0.0162, 0.8494, 0.9574], ["N", 0.4178, 0.5089, 0.6241], ["N", 0.2205, 0.9262, 0.6629], ["B", 0.1172, 0.6757, 0.8122], ["B", 0.0534, 0.9985, 0.8146], ["N", 0.8848, 0.0872, 0.6684], ["B", 0.4068, 0.6336, 0.6386], ["Al", 0.5532, 0.0339, 0.7667], ["B", 0.1145, 0.4876, 0.6713], ["N", 0.6252, 0.2721, 0.7053], ["N", 0.8527, 0.3434, 0.7426], ["B", 0.0282, 0.0188, 0.8939], ["N", 0.7205, 0.3866, 0.6594], ["N", 0.4025, 0.6507, 0.8412], ["B", 0.8225, 0.3138, 0.7684], ["N", 0.0723, 0.6796, 0.8405], ["N", 0.8559, 0.6988, 0.847], ["N", 0.1668, 0.0789, 0.8848], ["B", 0.4797, 0.2212, 0.9078], ["N", 0.2019, 0.4958, 0.6943], ["N", 0.8531, 0.7482, 0.9606], ["B", 0.7291, 0.1309, 0.9486], ["N", 0.9005, 0.6807, 0.6655], ["N", 0.244, 0.3797, 0.8337], ["N", 0.8382, 0.2282, 0.9646], ["B", 0.4737, 0.1651, 0.8515], ["N", 0.8364, 0.4763, 0.8321], ["B", 0.3917, 0.7066, 0.9336], ["B", 0.8258, 0.7393, 0.652], ["B", 0.1917, 0.2678, 0.8182], ["B", 0.539, 0.6999, 0.8287], ["B", 0.8892, 0.8191, 0.774], ["B", 0.8421, 0.0619, 0.9092], ["B", 0.2873, 0.7831, 0.7739], ["Al", 0.6442, 0.5145, 0.8973], ["N", 0.9648, 0.5969, 0.7483], ["B", 0.6177, 0.9029, 0.9533], ["N", 0.7407, 0.9485, 0.8913], ["N", 0.4193, 0.6478, 0.7262], ["N", 0.6424, 0.6922, 0.8972], ["N", 0.0663, 0.9485, 0.8405], ["B", 0.3783, 0.5171, 0.7422], ["N", 0.2833, 0.7663, 0.868], ["B", 0.9214, 0.6199, 0.841]]}, "definitions": "The barrier for holes is the channel's valence edge less the insulator's, and that for electrons is the insulator's conduction edge less the channel's. By our own rule, the glass's valence edge passes over one filled level for every 20 anions, which in oxides usually puts it 0.2 to 0.7 eV under the highest, and with nitrogen can put it further. Its conduction edge passes over up to as many empty levels that are spread over fewer than ten atoms.", "run_times": ["r²SCAN and HSE06 on the channel's crystal (4 atoms): 11 s on 16 vCPUs (Intel Xeon).", "melt, quench and vibrations of the glass with PET-MAD, 6 runs (154 atoms): 3,188 to 6,088 s each on 4 vCPUs (AMD EPYC).", "r²SCAN relaxation of the glass in the DFT code, 5 runs (154 atoms): 129 to 346 s each on 16 vCPUs (AMD EPYC, Intel Xeon).", "levels of the glass in the DFT code, once with HSE06 and twice with dielectric-dependent PBE0, 5 runs (154 atoms): 174 to 491 s each on 16 vCPUs (AMD EPYC, Intel Xeon).", "r²SCAN relaxation of the glass in the DFT code, with no result: 272 s on 16 vCPUs (AMD EPYC).", "melt and quench of the insulator on the channel with PET-MAD, 10 runs (340 atoms): 1,468 to 4,563 s each on 16 vCPUs (AMD EPYC, Intel Xeon).", "r²SCAN relaxation of the stack in the DFT code, 10 runs (430 atoms): 308 to 1,244 s each on 16 vCPUs (AMD EPYC, Intel Xeon)."]}